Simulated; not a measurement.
{"formula": "NaH", "space_group": "Pm-3m", "property": "band gap under pressure", "method": {"name": "r²SCAN, from cells of slightly less and more volume with the shape and atoms relaxed, at 0 K", "program": "dft", "known_error": "In our tests of r²SCAN on nine mostly stiff crystals without moments, the gap's dE/d ln V was on average 1.0 eV from the measured one and its dE/dP 7 meV per GPa, though a soft crystal's error per GPa can be many times that."}, "notes": ["The remaining notes are on the crystal's structure and ground state.", "The gap in r²SCAN is typically 20 to 30% too narrow, by our tests."], "caution": "Some of these results are doubtful; see the notes after them.", "structure": {"cell": {"a": 2.933}, "sites": [["Na", "1a", 0, 0, 0], ["H", "1b", 0.5, 0.5, 0.5]], "relaxed_in": "r²SCAN", "starting_structure": "a calculated one from the Open Quantum Materials Database"}, "values": {"gap_slope_with_pressure_meV_per_GPa": 4.2, "gap_slope_with_log_volume_eV": -0.11, "least_direct_gap_slope_with_log_volume_eV": -3.03, "hydrostatic_bulk_modulus_GPa": 25.3}, "measured": ["Measured on NaH (Fm-3m): bulk modulus 19.4 GPa (powder, high-pressure X-ray diffraction).", "Measured on NaH (NaCl, Fm-3m): bulk modulus 19 GPa."], "ground_state": {"method": "r²SCAN", "program": "dft", "energy_above_hull_meV_per_atom": 156, "band_gap_eV": 1.6, "magnetic_order": "none"}, "notes_on_the_results": {"notes": ["With 2% less and more volume (steps of 0.02 in ln V), and the shape and atoms relaxed, the pressure changes by +0.52 and −0.49 GPa, which is a bulk modulus of 25.3 GPa.", "The r²SCAN gap changes by +2 meV when squeezed and by −2 meV when stretched, so dE/d ln V is −0.11 eV and dE/dP is 4.2 meV per GPa.", "The least direct gap changes by +61 meV when squeezed and by −60 meV when stretched, so its dE/d ln V is −3.03 eV and its dE/dP is 119.9 meV per GPa.", "In this method a strain lowers the structure's energy, so it is mechanically unstable, and these results are for it with its symmetry kept.", "A slope of under 1 eV in the volume is within the method's error, so even its sign is unsure.", "The remaining notes are on the crystal's structure and ground state.", "The crystal lies 156 meV per atom above another structure of this formula, a measured one (COD 9008680) in space group Fm-3m."]}, "run_times": {"this_property": ["r²SCAN relaxation in a fixed cell, 3 runs (2 atoms, 1,458 k-points, 1 step): 5 s each on 4 vCPUs (Intel Xeon), summing to 15 s.", "r²SCAN single point with band energies, 3 runs (2 atoms, 500 k-points, bands at 49 k-points): 3 to 4 s each on 4 vCPUs (Intel Xeon), summing to 10 s.", "Together these used 1.7 vCPU-minutes."]}}